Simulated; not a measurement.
{"material": "amorphous SiO₂/largely crystalline HfO₂ with an oxide layer of 50% W and 50% Zr", "family": "dipole layers between amorphous silica and largely crystalline hafnia", "design": {"dopant": "W", "codopant": "Zr", "share": 50}, "added_cations_1e14_per_cm2": {"W": 3.63, "Zr": 3.63}, "method": "Learned potentials made this structure. NEP89 quenched the two films, and PET-MAD relaxed them, and then, with every mass set to 25 u, melted the middle of the stack at 5000 K, held it at 3200 K for 4.5 ps, cooled it to 1400 K in 9 ps and then to 100 K, and relaxed it. r²SCAN at 500 eV (PAW, Γ point, dipole correction) then relaxed it for up to 12 steps, towards 0.12 eV/Å. Atoms tagged 0 stayed where the potentials put them, and those tagged 2 moved as one body. The undoped stacks' and crystalline oxides' values were calculated beforehand in the DFT code, with the same PAW files. A threshold shift is the vacuum step of a blank, which is the same stack with a layer of HfO₂, less this stack's.", "check_against_measurements": "This method missed its check: for six elements, differences between mean shifts were 0.32 V off, where 0.25 was allowed and predicting no change gives 0.44. That supports a large change's direction, and not its size. The other quantities are unchecked. No measured shift was compared for W. No measured shift was compared for Zr.", "limits": "There is no silicon channel, gate metal or fixed charge, and the layer was put at the interface by hand. The potentials have no explicit long-range electrostatics. PET-MAD's energies favour large dipoles more than r²SCAN's do, so it probably exaggerates differences between layers. The slab's free faces can set its gap. The melt's height is fixed by an assumed volume for each oxide, which the added thickness mostly repeats.", "note": "This is one small glass. Its step scatters from glass to glass by 0.6 to 1.2 V, depending on the layer, so only the mean of many is a prediction. A state's shares are as the DFT code divides it among the atoms, and another division would give other shares.", "zero_of_the_shifts": "The blank only adds HfO₂ to HfO₂, which should shift nothing, yet its vacuum step lies 0.26 ± 0.05 V from that of the stack with no layer, for an unknown cause. So the zero of these shifts is unsure by about that much, and those from the blank were mostly more negative than the measured ones. This layer's mean shift is negative from the blank and positive from the stack with no layer, so the calculation doesn't show which way it moves a threshold.", "threshold_shift_of_all_cells_V": {"mean": -0.053, "standard_error": 0.065, "cells": 128, "mean_from_the_stack_with_no_layer": 0.211}, "r2SCAN": {"vacuum_step_hafnia_less_silica_eV": -1.11, "slab_gap_eV": 2.506, "highest_filled_state_shares": {"O": 0.95, "Si": 0.0, "Hf": 0.05, "W": 0.0, "Zr": 0.0}, "lowest_empty_state_shares": {"O": 0.38, "Si": 0.03, "Hf": 0.0, "W": 0.59, "Zr": 0.01}, "threshold_shift_V": -0.435, "largest_force_left_eV_per_angstrom": 0.111, "dopants": {"W": {"effective_coordination_number": 4.96, "oxygen_bond_angstrom": 1.878, "share_of_its_oxygens_on_Si": 0.38, "share_of_its_oxygens_on_Hf": 0.48}, "Zr": {"effective_coordination_number": 4.89, "oxygen_bond_angstrom": 2.068, "share_of_its_oxygens_on_Si": 0.22, "share_of_its_oxygens_on_Hf": 0.61}}, "Si_O_Si_bridges": 41, "oxygens_on_one_Si": 14, "O_O_bonds": 0}, "structure_from_the_learned_potentials": {"cell_angstrom": [10.5, 10.5, 30.0], "elements": "O Si Si Si O O O Si O O O O O O O Si O O Si Si O O Si O O Si O O Si O Si O Si O Si O O O Si O O O O O Si Si O O O Si O O O O Si O O Si O O O O O Si O Si O Si Si Si O O O O O Hf O Hf O O Hf Hf Hf Hf Hf O O O Hf O O O O Hf O Hf O O O O O O O O O O O O O Hf O Hf Hf O Hf Hf O O O O Hf Hf O O O Hf O O Hf O Hf Hf Hf O O O Hf O O O O Hf O O O O O W O O O O O Zr Zr W O Zr O O O Zr O O W O W O O O O O", "tags": "1110101001101010110001001000111010000111111011110110101010000101001110101111211111112121212222212212122212221221222111112111222111222211221221211111111111111111111111111111", "positions_angstrom": [[1.022, 9.757, 12.55], [6.652, 8.511, 10.496], [1.57, 10.005, 11.026], [6.634, 8.382, 7.5], [7.062, 0.221, 12.961], [3.826, 2.789, 8.815], [8.025, 9.012, 11.244], [9.465, 2.589, 8.268], [0.504, 2.255, 7.804], [7.876, 4.245, 14.072], [1.06, 8.632, 10.25], [0.215, 10.23, 7.762], [6.38, 6.95, 10.253], [9.564, 5.928, 6.081], [4.656, 0.781, 13.531], [0.152, 10.073, 6.126], [9.996, 6.21, 10.818], [7.017, 6.281, 15.551], [8.408, 1.641, 5.832], [4.251, 2.934, 7.276], [5.741, 6.997, 7.502], [5.628, 8.902, 14.201], [5.97, 5.375, 7.423], [7.142, 5.053, 6.36], [7.13, 4.89, 11.433], [5.689, 0.572, 6.094], [8.088, 7.968, 6.957], [10.138, 7.206, 8.391], [3.637, 1.283, 12.333], [10.204, 3.482, 11.773], [6.09, 5.38, 10.317], [8.391, 1.663, 7.466], [3.687, 3.477, 10.297], [6.766, 9.087, 8.943], [2.854, 0.858, 6.139], [1.548, 0.157, 5.467], [4.211, 0.313, 5.424], [3.084, 0.049, 11.39], [0.462, 7.167, 9.802], [5.407, 8.867, 11.531], [4.559, 4.844, 10.5], [8.945, 9.187, 13.82], [1.118, 0.706, 9.999], [4.683, 4.481, 6.976], [1.926, 9.295, 13.825], [4.822, 8.222, 12.914], [3.822, 2.016, 16.52], [9.174, 2.262, 9.807], [3.076, 2.492, 6.214], [7.109, 3.906, 12.692], [1.701, 6.125, 10.087], [6.43, 4.784, 8.859], [2.114, 3.771, 10.689], [9.149, 4.119, 7.872], [7.238, 4.65, 15.524], [2.651, 0.53, 7.749], [3.269, 8.612, 13.181], [9.586, 7.378, 6.858], [9.504, 0.503, 5.433], [8.792, 3.213, 5.433], [6.974, 1.133, 5.243], [4.279, 2.35, 11.309], [6.045, 9.573, 6.588], [6.004, 0.074, 14.166], [5.433, 1.809, 7.13], [8.686, 4.574, 6.378], [9.419, 0.701, 11.94], [8.417, 10.012, 12.487], [9.171, 2.225, 11.407], [1.196, 0.878, 8.383], [4.3, 9.384, 16.723], [10.424, 8.464, 5.961], [8.345, 3.341, 20.85], [5.782, 7.922, 18.456], [4.57, 5.13, 20.894], [4.78, 6.232, 19.214], [10.187, 1.248, 22.942], [3.201, 3.671, 20.53], [4.032, 9.895, 19.663], [8.075, 9.188, 19.07], [4.369, 3.92, 17.22], [10.286, 3.899, 20.541], [10.168, 8.933, 20.452], [6.882, 8.118, 20.239], [6.687, 5.027, 24.33], [1.939, 0.092, 17.842], [4.938, 8.979, 24.695], [4.991, 2.652, 21.134], [4.938, 7.611, 23.225], [0.025, 2.676, 18.847], [3.182, 3.776, 22.745], [6.686, 6.494, 22.936], [10.19, 3.776, 22.748], [10.186, 5.025, 24.333], [3.184, 1.247, 22.939], [4.27, 0.492, 17.906], [4.934, 3.729, 24.695], [1.439, 8.975, 24.696], [0.929, 5.62, 13.048], [10.186, 6.495, 22.94], [5.654, 3.941, 18.717], [1.438, 3.728, 24.707], [1.436, 0.918, 24.757], [8.436, 0.922, 24.756], [10.048, 0.288, 19.961], [8.433, 6.173, 24.754], [6.694, 3.774, 22.747], [4.938, 0.92, 24.749], [4.873, 7.941, 21.097], [4.937, 2.361, 23.224], [6.694, 9.024, 22.742], [10.089, 3.8, 17.252], [1.436, 7.61, 23.222], [1.435, 6.172, 24.754], [8.437, 7.612, 23.222], [1.286, 1.157, 19.47], [3.165, 4.877, 12.797], [3.166, 2.111, 19.122], [1.38, 2.538, 21.084], [3.806, 6.661, 15.02], [10.186, 10.272, 24.328], [1.317, 6.211, 18.752], [3.055, 7.416, 19.403], [8.63, 7.758, 21.139], [3.188, 6.496, 22.94], [6.689, 10.275, 24.326], [10.189, 9.024, 22.741], [6.18, 0.672, 18.204], [6.426, 4.037, 20.632], [1.413, 7.812, 21.14], [1.436, 2.363, 23.231], [8.438, 2.365, 23.229], [3.186, 10.272, 24.326], [8.442, 3.73, 24.706], [6.731, 6.097, 20.036], [1.846, 10.145, 20.753], [3.185, 5.024, 24.331], [6.69, 1.246, 22.937], [1.495, 5.061, 20.532], [4.938, 6.172, 24.757], [8.44, 8.978, 24.698], [5.359, 7.755, 16.42], [3.186, 9.024, 22.74], [1.22, 8.175, 14.747], [5.54, 3.883, 13.14], [0.598, 2.645, 15.932], [7.756, 2.574, 12.082], [0.811, 4.974, 11.431], [0.358, 8.108, 18.711], [4.754, 5.99, 17.211], [3.09, 4.28, 15.283], [5.138, 6.616, 12.972], [7.345, 8.514, 16.168], [2.273, 2.027, 15.167], [0.95, 9.193, 16.842], [4.372, 5.114, 13.947], [8.234, 4.07, 16.637], [1.752, 6.258, 15.374], [10.0, 5.17, 18.947], [6.618, 0.503, 15.559], [9.804, 6.746, 15.346], [7.701, 10.17, 17.287], [5.684, 4.148, 15.629], [9.678, 10.023, 16.767], [3.11, 8.77, 20.702], [2.456, 2.013, 13.187], [8.387, 7.576, 14.711], [7.997, 6.836, 13.231], [1.988, 10.461, 14.99], [3.111, 4.824, 18.649], [0.996, 5.15, 16.909], [1.997, 7.346, 16.992]]}, "structure_after_r2SCAN": {"cell_angstrom": [10.5, 10.5, 30.0], "elements": "O Si Si Si O O O Si O O O O O O O Si O O Si Si O O Si O O Si O O Si O Si O Si O Si O O O Si O O O O O Si Si O O O Si O O O O Si O O Si O O O O O Si O Si O Si Si Si O O O O O Hf O Hf O O Hf Hf Hf Hf Hf O O O Hf O O O O Hf O Hf O O O O O O O O O O O O O Hf O Hf Hf O Hf Hf O O O O Hf Hf O O O Hf O O Hf O Hf Hf Hf O O O Hf O O O O Hf O O O O O W O O O O O Zr Zr W O Zr O O O Zr O O W O W O O O O O", "tags": "1110101001101010110001001000111010000111111011110110101010000101001110101111211111112121212222212212122212221221222111112111222111222211221221211111111111111111111111111111", "positions_angstrom": [[0.907, 9.719, 12.41], [6.612, 8.524, 10.476], [1.528, 9.969, 10.93], [6.634, 8.382, 7.5], [6.924, 0.276, 12.86], [3.826, 2.789, 8.815], [7.961, 9.043, 11.241], [9.465, 2.589, 8.268], [0.504, 2.255, 7.804], [7.672, 4.308, 14.014], [1.089, 8.605, 10.137], [0.215, 10.23, 7.762], [6.333, 6.971, 10.219], [9.564, 5.928, 6.081], [4.502, 0.754, 13.446], [0.152, 10.073, 6.126], [10.085, 6.154, 10.824], [6.789, 6.331, 15.466], [8.408, 1.641, 5.832], [4.251, 2.934, 7.276], [5.741, 6.997, 7.502], [5.524, 8.885, 14.072], [5.97, 5.375, 7.423], [7.142, 5.053, 6.36], [7.091, 4.944, 11.394], [5.689, 0.572, 6.094], [8.088, 7.968, 6.957], [10.138, 7.206, 8.391], [3.528, 1.249, 12.221], [10.249, 3.492, 11.79], [6.042, 5.407, 10.286], [8.391, 1.663, 7.466], [3.648, 3.477, 10.265], [6.766, 9.087, 8.943], [2.854, 0.858, 6.139], [1.548, 0.157, 5.467], [4.211, 0.313, 5.424], [3.044, -0.007, 11.28], [0.502, 7.114, 9.783], [5.316, 8.874, 11.439], [4.519, 4.846, 10.444], [8.785, 9.268, 13.813], [1.059, 0.712, 9.981], [4.683, 4.481, 6.976], [1.788, 9.249, 13.69], [4.702, 8.212, 12.792], [3.537, 1.98, 16.299], [9.17, 2.3, 9.812], [3.076, 2.492, 6.214], [6.98, 3.938, 12.617], [1.78, 6.142, 10.15], [6.43, 4.784, 8.859], [2.048, 3.709, 10.548], [9.149, 4.119, 7.872], [6.947, 4.704, 15.417], [2.651, 0.53, 7.749], [3.153, 8.594, 13.071], [9.586, 7.378, 6.858], [9.504, 0.503, 5.433], [8.792, 3.213, 5.433], [6.974, 1.133, 5.243], [4.226, 2.33, 11.259], [6.045, 9.573, 6.588], [5.861, 0.072, 14.055], [5.433, 1.809, 7.13], [8.686, 4.574, 6.378], [9.349, 0.76, 11.962], [8.315, 10.085, 12.457], [9.156, 2.288, 11.411], [1.196, 0.878, 8.383], [4.048, 9.35, 16.512], [10.424, 8.464, 5.961], [8.044, 3.18, 20.565], [5.501, 7.878, 18.279], [4.293, 4.975, 20.634], [4.456, 6.181, 19.03], [9.874, 1.09, 22.644], [2.889, 3.544, 20.26], [3.681, 9.862, 19.488], [7.798, 9.115, 18.938], [4.074, 3.883, 16.998], [9.972, 3.782, 20.265], [9.812, 8.88, 20.15], [6.593, 7.979, 20.042], [6.374, 4.869, 24.032], [1.673, -0.016, 17.598], [4.625, 8.821, 24.397], [4.681, 2.5, 20.834], [4.626, 7.453, 22.926], [-0.265, 2.598, 18.549], [2.87, 3.619, 22.446], [6.374, 6.337, 22.638], [9.877, 3.618, 22.449], [9.874, 4.868, 24.035], [2.872, 1.09, 22.641], [3.977, 0.447, 17.708], [4.621, 3.572, 24.397], [1.127, 8.818, 24.398], [0.729, 5.596, 13.167], [9.873, 6.338, 22.642], [5.374, 3.743, 18.416], [1.126, 3.571, 24.409], [1.123, 0.76, 24.459], [8.124, 0.764, 24.458], [9.677, 0.241, 19.6], [8.12, 6.016, 24.456], [6.381, 3.616, 22.449], [4.625, 0.762, 24.451], [4.539, 7.773, 20.804], [4.624, 2.203, 22.925], [6.381, 8.866, 22.443], [9.781, 3.747, 17.004], [1.123, 7.452, 22.924], [1.123, 6.014, 24.456], [8.125, 7.455, 22.924], [0.95, 1.046, 19.184], [2.894, 4.97, 12.477], [2.837, 2.023, 18.85], [1.058, 2.397, 20.798], [3.572, 6.575, 14.806], [9.874, 10.115, 24.029], [0.996, 6.138, 18.534], [2.747, 7.376, 19.096], [8.356, 7.584, 20.861], [2.876, 6.338, 22.642], [6.376, 10.118, 24.028], [9.876, 8.867, 22.442], [5.874, 0.614, 18.08], [6.123, 3.878, 20.329], [1.102, 7.644, 20.833], [1.123, 2.205, 22.933], [8.126, 2.207, 22.931], [2.873, 10.114, 24.028], [8.129, 3.572, 24.408], [6.425, 5.959, 19.76], [1.392, 9.971, 20.456], [2.873, 4.867, 24.033], [6.378, 1.089, 22.638], [1.194, 4.928, 20.265], [4.626, 6.015, 24.459], [8.127, 8.821, 24.399], [5.127, 7.726, 16.286], [2.873, 8.866, 22.441], [1.047, 8.123, 14.557], [5.362, 3.922, 12.952], [0.278, 2.595, 15.665], [7.718, 2.64, 12.047], [0.927, 4.956, 11.508], [0.022, 8.018, 18.453], [4.485, 5.955, 17.028], [2.812, 4.224, 14.963], [4.97, 6.593, 12.828], [7.087, 8.544, 16.117], [1.989, 1.982, 14.963], [0.671, 9.087, 16.609], [4.11, 5.093, 13.731], [7.878, 4.054, 16.543], [1.481, 6.166, 15.175], [9.682, 5.094, 18.709], [6.447, 0.518, 15.452], [9.598, 6.88, 15.385], [7.47, 10.201, 17.206], [5.38, 4.219, 15.391], [9.42, 9.969, 16.585], [2.755, 8.666, 20.434], [2.29, 1.965, 12.996], [8.184, 7.672, 14.691], [7.847, 6.912, 13.208], [1.789, 10.424, 14.828], [2.84, 4.758, 18.42], [0.73, 5.043, 16.692], [1.723, 7.261, 16.803]]}, "run_times": ["melt and quench of 2 cells with the learned potential PET-MAD, 64 runs (172 atoms): 2,809 to 6,011 s each on 4 vCPUs (AMD EPYC, Intel Xeon).", "r²SCAN relaxation, 128 runs (172 atoms): 131 to 934 s each on 16 vCPUs (AMD EPYC, Intel Xeon).", "HSE06 single point, 4 runs (172 atoms): 763 to 1,164 s each on 16 vCPUs (Intel Xeon)."]}